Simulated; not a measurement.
{"material": "monolayer TiS₃ on Cd(0001)", "family": "contacts to monolayer semiconductors", "design": {"channel": "TiS3", "contact": "Cd", "face": null}, "system": "monolayer TiS₃ on Cd(0001)", "channel": "TiS₃", "contact": "Cd", "contact_structure": "hcp", "contact_face": "(0001)", "method": "One unstrained sheet on a slab of the contact, relaxed in r²SCAN+rVV10 by our DFT code, with 0.1 eV of Gaussian smearing, from a structure that the learned potential PET-MAD had chosen and relaxed. The Fermi level and the electrostatic potential are from r²SCAN+rVV10 single points in our DFT code. The work of separation is from r²SCAN+rVV10 single points on the whole and its two parts, in our DFT code. The free sheet's HSE06 band edges, from our DFT code, with corrections for spin–orbit coupling and the k-mesh from r²SCAN+rVV10 in VASP 6.6.1 (our patched build), are placed by the electrostatic potential at the sheet's innermost atoms. The values are the cells' weighted mean. The sheet can shift the work function even of this contact's underside, so that is taken from a single point on each bare slab, with the contact's atoms left in place, in r²SCAN+rVV10 in our DFT code. The change in the vacuum level is counted from that bare underside too, so it includes any change that the sheet makes by moving the contact's top atoms.", "check_against_measurements": {"summary": "Against published spectra of 18 monolayers on clean conductors (such as those of Bruix et al.), hole barriers were 0.20 eV off (root mean square, and 0.64 at worst), and the change from one channel to another 0.13 eV off, while three monolayer transistors' electron barriers (Xing et al. and Liu et al.) were 0.16 to 0.63 eV under the calculated ones. The change from one contact to another is much less sure: in those spectra it was 0.23 eV off, no better than predicting no change (0.20), and in devices, mostly of thicker flakes that were calculated as one sheet, it was 0.34 eV off against 0.42, a gain that rests on one laboratory's series, with only 5 of 14 large calculated changes measured at half their size or more. One more measured contact gave no result, as its relaxation didn't settle. A later comparison, with one spectrum each of MoSSe, WSSe, PtTe₂, phosphorene, arsenene and PbI₂ (such as that of Sakano et al.), was worse: their hole barriers were 0.38 eV off (0.73 for phosphorene), and a change of channel 0.41 eV, against 0.73 for predicting none. Beyond those, only the dichalcogenides of Mo and W, PtSe₂, InSe and GaSe were compared. The other properties, the metallic compounds and most of the other contacts weren't.", "properties": {"electron barrier": {"bar": "missed, with an error of 0.23 eV in a change of contact in spectra, against 0.20 for predicting no change, though it met the bar in devices and, over all the spectra, for a change of channel", "least_change_taken_as_resolved": "0.45 eV"}, "hole barrier": {"bar": "missed, with an error of 0.23 eV in a change of contact in spectra, against 0.20 for predicting no change, though it met the bar in devices and, over all the spectra, for a change of channel", "least_change_taken_as_resolved": "0.45 eV"}}, "failed": {"a barrier's change between two contacts, against spectra": "an error in a change of 0.23 eV, against a bar of 0.40 and 0.20 for predicting no change, though it beat that against devices"}}, "limits": "This is an ideal, clean and static contact to an undoped sheet, unlike a metal that is evaporated straight onto one. The free sheet's edges are moved rigidly, which leaves out the contact's screening of the gap and the mixing of their states. Barriers read from transistors can be far lower. Only pure Fe, Co and Ni have spin, and no charge density wave is looked for, though a contact's free top layer can relax into one. A thin slab's work function and the change in its vacuum level swing with its thickness, and the sheet can settle differently on each slab. Here the two slabs' changes are 0.16 eV apart (4.1% of the work function).", "definitions": "The electron barrier is the sheet's conduction edge less the Fermi level, and the hole barrier the Fermi level less its valence edge. The spacing is between the two facing planes of atoms. The work of separation parts the two without letting either relax.", "free_sheet": {"structure": "ZrSe₃ type", "lattice_A": [3.401, 5.006], "ionisation_energy_eV": 5.817, "electron_affinity_eV": 4.702}, "values": {"electron_barrier_eV": 0.172, "hole_barrier_eV": 0.944, "work_function_of_slab_underside_eV": 3.838, "vacuum_level_change_on_adding_sheet_eV": 1.084, "rigid_work_of_separation_J_per_m2": 0.591, "spacing_between_outer_planes_A": 3.092}, "cells": [{"contact_thickness": "4 planes", "contact_strains": [-0.0108, -0.0193], "area_A2": 102.15, "weight": 0.5, "values": {"electron_barrier_eV": 0.169, "hole_barrier_eV": 0.947, "work_function_of_slab_underside_eV": 3.76, "vacuum_level_change_on_adding_sheet_eV": 1.163, "rigid_work_of_separation_J_per_m2": 0.586, "spacing_between_outer_planes_A": 3.104}, "largest_force_eV_per_A": 0.02, "structure_from_learned_potential": {"cell_A": [[0.0, 5.006, 0.0], [-20.406, 0.0, 0.0], [0.0, 0.0, 31.838]], "symbols": ["Ti", "Ti", "S", "S", "S", "S", "S", "S", "Ti", "Ti", "S", "S", "S", "S", "S", "S", "Ti", "Ti", "S", "S", "S", "S", "S", "S", "Ti", "Ti", "S", "S", "S", "S", "S", "S", "Ti", "Ti", "S", "S", "S", "S", "S", "S", "Ti", "Ti", "S", "S", "S", "S", "S", "S", "Cd", "Cd", "Cd", "Cd", "Cd", "Cd", "Cd", "Cd", "Cd", "Cd", "Cd", "Cd", "Cd", "Cd", "Cd", "Cd", "Cd", "Cd", "Cd", "Cd", "Cd", "Cd", "Cd", "Cd", "Cd", "Cd", "Cd", "Cd", "Cd", "Cd", "Cd", "Cd", "Cd", "Cd", "Cd", "Cd", "Cd", "Cd", "Cd", "Cd", "Cd", "Cd", "Cd", "Cd", "Cd", "Cd", "Cd", "Cd", "Cd", "Cd", "Cd", "Cd", "Cd", "Cd", "Cd", "Cd"], "positions_A": [[-37.043, 6.198, 23.346], [-35.348, 8.713, 20.679], [-37.016, 7.701, 19.121], [-35.345, 7.211, 24.838], [-37.073, 9.741, 19.168], [-35.342, 10.181, 24.833], [-37.042, 8.7, 22.431], [-35.343, 6.204, 21.568], [-33.642, 6.197, 23.346], [-31.945, 8.715, 20.681], [-33.632, 7.71, 19.128], [-31.944, 7.209, 24.838], [-33.66, 9.751, 19.182], [-31.94, 10.179, 24.831], [-33.644, 8.701, 22.431], [-31.941, 6.204, 21.569], [-30.241, 6.197, 23.345], [-28.541, 8.712, 20.681], [-30.251, 7.714, 19.114], [-28.545, 7.214, 24.835], [-30.242, 9.755, 19.191], [-28.538, 10.184, 24.833], [-30.24, 8.697, 22.43], [-28.539, 6.203, 21.567], [-26.84, 6.202, 23.345], [-25.139, 8.702, 20.679], [-26.853, 7.664, 19.182], [-25.144, 7.219, 24.834], [-26.824, 9.705, 19.113], [-25.139, 10.189, 24.835], [-26.839, 8.71, 22.429], [-25.138, 6.201, 21.568], [-23.439, 6.202, 23.346], [-21.741, 8.697, 20.682], [-23.44, 7.667, 19.167], [-21.741, 7.219, 24.835], [-23.437, 9.707, 19.138], [-21.737, 10.189, 24.836], [-23.439, 8.704, 22.432], [-21.738, 6.199, 21.57], [-20.037, 6.202, 23.346], [-18.335, 8.704, 20.681], [-20.021, 7.657, 19.185], [-18.339, 7.216, 24.836], [-20.064, 9.698, 19.122], [-18.338, 10.186, 24.835], [-20.036, 8.708, 22.431], [-18.336, 6.201, 21.568], [-1.457, 2.503, 15.758], [-0.004, -0.002, 16.235], [-4.381, 2.501, 15.759], [-2.917, 0.0, 16.165], [-7.292, 2.493, 15.831], [-5.834, -0.003, 16.221], [-10.197, 2.481, 16.233], [-8.742, -0.011, 15.772], [-13.106, 2.478, 16.21], [-11.653, -0.018, 15.743], [-16.023, 2.486, 16.107], [-14.569, -0.015, 15.758], [-18.949, 2.495, 15.792], [-17.496, -0.008, 15.901], [-1.458, 0.834, 12.912], [0.0, 3.337, 12.912], [-4.373, 0.834, 12.912], [-2.915, 3.337, 12.912], [-7.288, 0.834, 12.912], [-5.83, 3.337, 12.912], [-10.203, 0.834, 12.912], [-8.746, 3.337, 12.912], [-13.118, 0.834, 12.912], [-11.661, 3.337, 12.912], [-16.034, 0.834, 12.912], [-14.576, 3.337, 12.912], [-18.949, 0.834, 12.912], [-17.491, 3.337, 12.912], [-1.458, 2.503, 9.963], [0.0, 0.0, 9.963], [-4.373, 2.503, 9.963], [-2.915, 0.0, 9.963], [-7.288, 2.503, 9.963], [-5.83, 0.0, 9.963], [-10.203, 2.503, 9.963], [-8.746, 0.0, 9.963], [-13.118, 2.503, 9.963], [-11.661, 0.0, 9.963], [-16.034, 2.503, 9.963], [-14.576, 0.0, 9.963], [-18.949, 2.503, 9.963], [-17.491, 0.0, 9.963], [-1.458, 0.834, 7.0], [0.0, 3.337, 7.0], [-4.373, 0.834, 7.0], [-2.915, 3.337, 7.0], [-7.288, 0.834, 7.0], [-5.83, 3.337, 7.0], [-10.203, 0.834, 7.0], [-8.746, 3.337, 7.0], [-13.118, 0.834, 7.0], [-11.661, 3.337, 7.0], [-16.034, 0.834, 7.0], [-14.576, 3.337, 7.0], [-18.949, 0.834, 7.0], [-17.491, 3.337, 7.0]]}, "structure_after_dft": {"cell_A": [[0.0, 5.006, 0.0], [-20.406, 0.0, 0.0], [0.0, 0.0, 31.838]], "symbols": ["Ti", "Ti", "S", "S", "S", "S", "S", "S", "Ti", "Ti", "S", "S", "S", "S", "S", "S", "Ti", "Ti", "S", "S", "S", "S", "S", "S", "Ti", "Ti", "S", "S", "S", "S", "S", "S", "Ti", "Ti", "S", "S", "S", "S", "S", "S", "Ti", "Ti", "S", "S", "S", "S", "S", "S", "Cd", "Cd", "Cd", "Cd", "Cd", "Cd", "Cd", "Cd", "Cd", "Cd", "Cd", "Cd", "Cd", "Cd", "Cd", "Cd", "Cd", "Cd", "Cd", "Cd", "Cd", "Cd", "Cd", "Cd", "Cd", "Cd", "Cd", "Cd", "Cd", "Cd", "Cd", "Cd", "Cd", "Cd", "Cd", "Cd", "Cd", "Cd", "Cd", "Cd", "Cd", "Cd", "Cd", "Cd", "Cd", "Cd", "Cd", "Cd", "Cd", "Cd", "Cd", "Cd", "Cd", "Cd", "Cd", "Cd"], "positions_A": [[-37.038, 6.208, 23.193], [-35.337, 8.728, 20.541], [-36.995, 7.699, 19.002], [-35.336, 7.225, 24.692], [-37.081, 9.741, 19.014], [-35.338, 10.195, 24.69], [-37.038, 8.71, 22.296], [-35.338, 6.213, 21.415], [-33.637, 6.207, 23.193], [-31.936, 8.733, 20.542], [-33.626, 7.713, 19.006], [-31.936, 7.225, 24.692], [-33.647, 9.758, 19.024], [-31.936, 10.194, 24.69], [-33.637, 8.711, 22.297], [-31.936, 6.215, 21.415], [-30.235, 6.207, 23.193], [-28.535, 8.717, 20.541], [-30.266, 7.708, 19.002], [-28.537, 7.226, 24.691], [-30.205, 9.752, 19.02], [-28.534, 10.195, 24.691], [-30.235, 8.71, 22.296], [-28.535, 6.21, 21.414], [-26.835, 6.208, 23.193], [-25.133, 8.693, 20.542], [-26.875, 7.681, 19.014], [-25.136, 7.226, 24.691], [-26.79, 9.724, 19.003], [-25.134, 10.196, 24.692], [-26.835, 8.711, 22.296], [-25.134, 6.202, 21.416], [-23.434, 6.208, 23.194], [-21.734, 8.688, 20.544], [-23.442, 7.667, 19.02], [-21.732, 7.227, 24.691], [-23.423, 9.71, 19.011], [-21.733, 10.196, 24.693], [-23.434, 8.71, 22.298], [-21.733, 6.201, 21.417], [-20.032, 6.208, 23.194], [-18.332, 8.705, 20.542], [-20.002, 7.671, 19.022], [-18.33, 7.226, 24.691], [-20.066, 9.714, 19.004], [-18.333, 10.196, 24.692], [-20.032, 8.711, 22.298], [-18.332, 6.206, 21.415], [-1.458, 2.497, 15.767], [-0.007, -0.005, 16.047], [-4.377, 2.494, 15.781], [-2.916, -0.002, 16.036], [-7.293, 2.481, 15.894], [-5.828, -0.011, 16.008], [-10.209, 2.47, 16.028], [-8.744, -0.023, 15.833], [-13.119, 2.468, 16.05], [-11.662, -0.028, 15.77], [-16.03, 2.475, 15.991], [-14.579, -0.026, 15.78], [-18.949, 2.488, 15.817], [-17.498, -0.018, 15.911], [-1.458, 0.834, 12.973], [0.0, 3.337, 12.973], [-4.373, 0.834, 12.973], [-2.915, 3.337, 12.973], [-7.288, 0.834, 12.973], [-5.83, 3.337, 12.973], [-10.203, 0.834, 12.973], [-8.746, 3.337, 12.973], [-13.118, 0.834, 12.973], [-11.661, 3.337, 12.973], [-16.034, 0.834, 12.973], [-14.576, 3.337, 12.973], [-18.949, 0.834, 12.973], [-17.491, 3.337, 12.973], [-1.458, 2.503, 10.151], [0.0, 0.0, 10.151], [-4.373, 2.503, 10.151], [-2.915, 0.0, 10.151], [-7.288, 2.503, 10.151], [-5.83, 0.0, 10.151], [-10.203, 2.503, 10.151], [-8.746, 0.0, 10.151], [-13.118, 2.503, 10.151], [-11.661, 0.0, 10.151], [-16.034, 2.503, 10.151], [-14.576, 0.0, 10.151], [-18.949, 2.503, 10.151], [-17.491, 0.0, 10.151], [-1.458, 0.834, 7.304], [0.0, 3.337, 7.304], [-4.373, 0.834, 7.304], [-2.915, 3.337, 7.304], [-7.288, 0.834, 7.304], [-5.83, 3.337, 7.304], [-10.203, 0.834, 7.304], [-8.746, 3.337, 7.304], [-13.118, 0.834, 7.304], [-11.661, 3.337, 7.304], [-16.034, 0.834, 7.304], [-14.576, 3.337, 7.304], [-18.949, 0.834, 7.304], [-17.491, 3.337, 7.304]]}}, {"contact_thickness": "5 planes", "contact_strains": [-0.0108, -0.0193], "area_A2": 102.15, "weight": 0.5, "values": {"electron_barrier_eV": 0.174, "hole_barrier_eV": 0.941, "work_function_of_slab_underside_eV": 3.917, "vacuum_level_change_on_adding_sheet_eV": 1.005, "rigid_work_of_separation_J_per_m2": 0.596, "spacing_between_outer_planes_A": 3.08}, "largest_force_eV_per_A": 0.023, "structure_from_learned_potential": {"cell_A": [[0.0, 5.006, 0.0], [-20.406, 0.0, 0.0], [0.0, 0.0, 34.823]], "symbols": ["Ti", "Ti", "S", "S", "S", "S", "S", "S", "Ti", "Ti", "S", "S", "S", "S", "S", "S", "Ti", "Ti", "S", "S", "S", "S", "S", "S", "Ti", "Ti", "S", "S", "S", "S", "S", "S", "Ti", "Ti", "S", "S", "S", "S", "S", "S", "Ti", "Ti", "S", "S", "S", "S", "S", "S", "Cd", "Cd", "Cd", "Cd", "Cd", "Cd", "Cd", "Cd", "Cd", "Cd", "Cd", "Cd", "Cd", "Cd", "Cd", "Cd", "Cd", "Cd", "Cd", "Cd", "Cd", "Cd", "Cd", "Cd", "Cd", "Cd", "Cd", "Cd", "Cd", "Cd", "Cd", "Cd", "Cd", "Cd", "Cd", "Cd", "Cd", "Cd", "Cd", "Cd", "Cd", "Cd", "Cd", "Cd", "Cd", "Cd", "Cd", "Cd", "Cd", "Cd", "Cd", "Cd", "Cd", "Cd", "Cd", "Cd", "Cd", "Cd", "Cd", "Cd", "Cd", "Cd", "Cd", "Cd", "Cd", "Cd", "Cd", "Cd", "Cd", "Cd"], "positions_A": [[-17.093, 3.706, 26.329], [-15.394, 6.22, 23.662], [-17.107, 5.22, 22.101], [-15.396, 4.722, 27.819], [-17.091, 7.261, 22.166], [-15.39, 7.692, 27.816], [-17.092, 6.207, 25.413], [-15.392, 3.712, 24.55], [-13.692, 3.709, 26.328], [-11.995, 6.21, 23.661], [-13.709, 5.175, 22.155], [-11.996, 4.724, 27.818], [-13.677, 7.216, 22.1], [-11.991, 7.695, 27.817], [-13.692, 6.216, 25.411], [-11.992, 3.709, 24.55], [-10.292, 3.709, 26.329], [-8.592, 6.206, 23.664], [-10.292, 5.174, 22.152], [-8.594, 4.725, 27.818], [-10.292, 7.215, 22.121], [-8.59, 7.695, 27.818], [-10.292, 6.212, 25.413], [-8.59, 3.708, 24.552], [-6.89, 3.71, 26.329], [-5.189, 6.213, 23.664], [-6.87, 5.168, 22.162], [-5.192, 4.723, 27.82], [-6.917, 7.209, 22.104], [-5.19, 7.693, 27.817], [-6.888, 6.216, 25.413], [-5.188, 3.71, 24.551], [-3.488, 3.706, 26.33], [-1.792, 6.222, 23.664], [-3.459, 5.215, 22.1], [-1.791, 4.72, 27.823], [-3.518, 7.255, 22.16], [-1.789, 7.69, 27.818], [-3.489, 6.207, 25.414], [-1.788, 3.713, 24.554], [-0.088, 3.706, 26.331], [1.611, 6.225, 23.665], [-0.077, 5.216, 22.116], [1.611, 4.72, 27.822], [-0.104, 7.257, 22.161], [1.614, 7.69, 27.817], [-0.088, 6.21, 25.415], [1.613, 3.713, 24.554], [-1.457, 2.49, 18.768], [0.006, -0.022, 19.183], [-4.378, 2.498, 18.873], [-2.911, -0.016, 19.145], [-7.291, 2.505, 19.204], [-5.83, -0.005, 18.805], [-10.2, 2.509, 19.184], [-8.744, 0.005, 18.758], [-13.112, 2.503, 19.158], [-11.659, 0.003, 18.758], [-16.029, 2.496, 18.814], [-14.576, -0.007, 18.854], [-18.945, 2.489, 18.76], [-17.489, -0.016, 19.182], [-1.458, 0.834, 15.917], [0.0, 3.337, 15.917], [-4.373, 0.834, 15.917], [-2.915, 3.337, 15.917], [-7.288, 0.834, 15.917], [-5.83, 3.337, 15.917], [-10.203, 0.834, 15.917], [-8.746, 3.337, 15.917], [-13.118, 0.834, 15.917], [-11.661, 3.337, 15.917], [-16.034, 0.834, 15.917], [-14.576, 3.337, 15.917], [-18.949, 0.834, 15.917], [-17.491, 3.337, 15.917], [-1.458, 2.503, 12.944], [0.0, 0.0, 12.944], [-4.373, 2.503, 12.944], [-2.915, 0.0, 12.944], [-7.288, 2.503, 12.944], [-5.83, 0.0, 12.944], [-10.203, 2.503, 12.944], [-8.746, 0.0, 12.944], [-13.118, 2.503, 12.944], [-11.661, 0.0, 12.944], [-16.034, 2.503, 12.944], [-14.576, 0.0, 12.944], [-18.949, 2.503, 12.944], [-17.491, 0.0, 12.944], [-1.458, 0.834, 9.973], [0.0, 3.337, 9.973], [-4.373, 0.834, 9.973], [-2.915, 3.337, 9.973], [-7.288, 0.834, 9.973], [-5.83, 3.337, 9.973], [-10.203, 0.834, 9.973], [-8.746, 3.337, 9.973], [-13.118, 0.834, 9.973], [-11.661, 3.337, 9.973], [-16.034, 0.834, 9.973], [-14.576, 3.337, 9.973], [-18.949, 0.834, 9.973], [-17.491, 3.337, 9.973], [-1.458, 2.503, 7.0], [0.0, 0.0, 7.0], [-4.373, 2.503, 7.0], [-2.915, 0.0, 7.0], [-7.288, 2.503, 7.0], [-5.83, 0.0, 7.0], [-10.203, 2.503, 7.0], [-8.746, 0.0, 7.0], [-13.118, 2.503, 7.0], [-11.661, 0.0, 7.0], [-16.034, 2.503, 7.0], [-14.576, 0.0, 7.0], [-18.949, 2.503, 7.0], [-17.491, 0.0, 7.0]]}, "structure_after_dft": {"cell_A": [[0.0, 5.006, 0.0], [-20.406, 0.0, 0.0], [0.0, 0.0, 34.823]], "symbols": ["Ti", "Ti", "S", "S", "S", "S", "S", "S", "Ti", "Ti", "S", "S", "S", "S", "S", "S", "Ti", "Ti", "S", "S", "S", "S", "S", "S", "Ti", "Ti", "S", "S", "S", "S", "S", "S", "Ti", "Ti", "S", "S", "S", "S", "S", "S", "Ti", "Ti", "S", "S", "S", "S", "S", "S", "Cd", "Cd", "Cd", "Cd", "Cd", "Cd", "Cd", "Cd", "Cd", "Cd", "Cd", "Cd", "Cd", "Cd", "Cd", "Cd", "Cd", "Cd", "Cd", "Cd", "Cd", "Cd", "Cd", "Cd", "Cd", "Cd", "Cd", "Cd", "Cd", "Cd", "Cd", "Cd", "Cd", "Cd", "Cd", "Cd", "Cd", "Cd", "Cd", "Cd", "Cd", "Cd", "Cd", "Cd", "Cd", "Cd", "Cd", "Cd", "Cd", "Cd", "Cd", "Cd", "Cd", "Cd", "Cd", "Cd", "Cd", "Cd", "Cd", "Cd", "Cd", "Cd", "Cd", "Cd", "Cd", "Cd", "Cd", "Cd", "Cd", "Cd"], "positions_A": [[-17.087, 3.713, 26.128], [-15.386, 6.221, 23.476], [-17.126, 5.213, 21.941], [-15.388, 4.732, 27.627], [-17.045, 7.257, 21.951], [-15.386, 7.702, 27.627], [-17.087, 6.217, 25.233], [-15.386, 3.715, 24.35], [-13.686, 3.714, 26.129], [-11.986, 6.195, 23.478], [-13.732, 5.186, 21.945], [-11.986, 4.733, 27.626], [-13.636, 7.228, 21.942], [-11.985, 7.703, 27.629], [-13.686, 6.216, 25.234], [-11.986, 3.707, 24.352], [-10.284, 3.714, 26.13], [-8.583, 6.19, 23.478], [-10.293, 5.169, 21.957], [-8.582, 4.733, 27.626], [-10.275, 7.214, 21.947], [-8.584, 7.703, 27.629], [-10.284, 6.216, 25.235], [-8.584, 3.705, 24.352], [-6.883, 3.714, 26.128], [-5.183, 6.211, 23.474], [-6.846, 5.179, 21.947], [-5.179, 4.733, 27.625], [-6.922, 7.222, 21.943], [-5.184, 7.702, 27.626], [-6.882, 6.215, 25.234], [-5.183, 3.712, 24.348], [-3.482, 3.714, 26.126], [-1.78, 6.237, 23.473], [-3.434, 5.202, 21.941], [-1.78, 4.732, 27.625], [-3.531, 7.246, 21.941], [-1.784, 7.702, 27.625], [-3.482, 6.217, 25.231], [-1.782, 3.72, 24.348], [-0.082, 3.714, 26.127], [1.619, 6.242, 23.475], [-0.073, 5.217, 21.946], [1.618, 4.732, 27.626], [-0.088, 7.261, 21.948], [1.618, 7.702, 27.625], [-0.082, 6.218, 25.232], [1.619, 3.722, 24.349], [-1.461, 2.472, 18.75], [-0.0, -0.039, 18.974], [-4.378, 2.483, 18.869], [-2.912, -0.032, 18.939], [-7.297, 2.497, 18.969], [-5.832, -0.017, 18.817], [-10.203, 2.502, 19.03], [-8.749, -0.006, 18.712], [-13.112, 2.493, 18.94], [-11.661, -0.009, 18.734], [-16.034, 2.478, 18.818], [-14.58, -0.023, 18.863], [-18.948, 2.47, 18.726], [-17.498, -0.036, 18.975], [-1.458, 0.834, 15.906], [0.0, 3.337, 15.906], [-4.373, 0.834, 15.906], [-2.915, 3.337, 15.906], [-7.288, 0.834, 15.906], [-5.83, 3.337, 15.906], [-10.203, 0.834, 15.906], [-8.746, 3.337, 15.906], [-13.118, 0.834, 15.906], [-11.661, 3.337, 15.906], [-16.034, 0.834, 15.906], [-14.576, 3.337, 15.906], [-18.949, 0.834, 15.906], [-17.491, 3.337, 15.906], [-1.458, 2.503, 13.062], [0.0, 0.0, 13.062], [-4.373, 2.503, 13.062], [-2.915, 0.0, 13.062], [-7.288, 2.503, 13.062], [-5.83, 0.0, 13.062], [-10.203, 2.503, 13.062], [-8.746, 0.0, 13.062], [-13.118, 2.503, 13.062], [-11.661, 0.0, 13.062], [-16.034, 2.503, 13.062], [-14.576, 0.0, 13.062], [-18.949, 2.503, 13.062], [-17.491, 0.0, 13.062], [-1.458, 0.834, 10.242], [0.0, 3.337, 10.242], [-4.373, 0.834, 10.242], [-2.915, 3.337, 10.242], [-7.288, 0.834, 10.242], [-5.83, 3.337, 10.242], [-10.203, 0.834, 10.242], [-8.746, 3.337, 10.242], [-13.118, 0.834, 10.242], [-11.661, 3.337, 10.242], [-16.034, 0.834, 10.242], [-14.576, 3.337, 10.242], [-18.949, 0.834, 10.242], [-17.491, 3.337, 10.242], [-1.458, 2.503, 7.39], [0.0, 0.0, 7.39], [-4.373, 2.503, 7.39], [-2.915, 0.0, 7.39], [-7.288, 2.503, 7.39], [-5.83, 0.0, 7.39], [-10.203, 2.503, 7.39], [-8.746, 0.0, 7.39], [-13.118, 2.503, 7.39], [-11.661, 0.0, 7.39], [-16.034, 2.503, 7.39], [-14.576, 0.0, 7.39], [-18.949, 2.503, 7.39], [-17.491, 0.0, 7.39]]}}], "notes_on_the_results": {"notes": ["in the slab's own method the sheet's conduction edge lies at −0.20 eV from the Fermi level, so with 0.1 eV of smearing electrons enter that band and hold the Fermi level there; the electron barrier uses HSE06's edge with its spin–orbit shift, which lies at +0.37 eV from that one"]}, "run_times": ["starting structure from the learned potential PET-MAD, 2 runs (104 to 118 atoms): 51 to 64 s each on 16 vCPUs (AMD EPYC, Intel Xeon).", "r²SCAN+rVV10 relaxation in our DFT code, 2 runs (104 to 118 atoms): 643 to 754 s each on 60 vCPUs (AMD EPYC).", "r²SCAN+rVV10 single point in our DFT code, 2 runs (104 to 118 atoms): 172 to 300 s each on 60 vCPUs (AMD EPYC).", "r²SCAN+rVV10 single points on the whole and its two parts in our DFT code, 2 runs (104 to 118 atoms): 272 to 443 s each on 60 vCPUs (AMD EPYC).", "single point in r²SCAN+rVV10, in our DFT code, 2 runs (56 to 70 atoms): 142 to 232 s each on 16 vCPUs (Intel Xeon)."]}